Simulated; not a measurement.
{"material": "HfRh₃ on InP(001)", "family": "metallic compounds on III–V and II–VI semiconductors", "design": {"semiconductor": "InP", "face": "(001)", "contact": "HfRh3"}, "name": "HfRh₃ on InP(001)", "semiconductor": "InP", "semiconductor_face": "(001)", "contact": "HfRh3", "contact_structure": "relaxed from COD 1537856", "contact_space_group": "Pm-3m", "spin": "none, so any magnetic order is left out", "terminating_element": null, "segregated_element": null, "method": "Periodic cells of alternating semiconductor and contact, each with two interfaces and its own orientation of the contact, which takes the strain. The learned potential PET-MAD chose each cell's endings and arrangement. Our DFT code then relaxed all but the semiconductor's middle in r²SCAN (PAW, 480 eV). A barrier joins r²SCAN's Fermi level to the bulk's HSE06 band edges through the electrostatic potential in that middle, with spin–orbit coupling in the valence edge. It and the interface energy are means of the cell's two interfaces. The interface energy is against the bulk semiconductor and the strained contact, whose strain energy is the learned potential's, at the chemical potentials given, which are in the middle of any range that is left free, and against the pure element for any added atoms. That with no reservoir has each cell at the potentials that favour it least, of those that the two crystals allow. A relaxation has settled once its forces are under 0.12 eV/Å and the next step promises under 0.03 eV, or once they are under 0.35 eV/Å and two steps have gained under 0.03 eV.", "check_against_measurements": {"summary": "This method failed its comparison with measurements on such contacts. Against 47 published barriers of cleanly laid contacts on III–V crystals, nearly all pure metals and two on an antimony-covered face, it was 0.30 eV off (root mean square), and 0.19 eV too low on average. The difference between two contacts on one crystal was 0.22 eV off, which is worse than the 0.17 eV of predicting none, though the difference between two semiconductors under one metal did beat that. These compounds, the ordered alloys and interface energies are unchecked. So these values are this method's, and aren't known to be a real contact's.", "properties": {}}, "notes": ["every interface is clean and at 0 K; the search lets the outer 3 to 4 Å of each crystal mix, which for a reactive metal can take up most or all of the contact, as that may be only 11 Å thick", "the search is short and can miss the lowest arrangement, and the barriers have no image lowering or band bending", "the k-mesh is shifted to leave out the zone's centre, so states at a band's very edge aren't sampled; a negative barrier means that the Fermi level lies in the band, and its size is rough", "VASP supplied the band edges' small steps from the k-mesh to the true extrema, and the spin–orbit shift"], "caution": "Some of these results are doubtful; see the notes after them.", "electron_barrier_eV": 0.46, "hole_barrier_eV": 0.88, "hse06_band_gap_eV": 1.34, "interface_energy_J_per_m2": -0.29, "interface_energy_with_no_reservoir_J_per_m2": 0.15, "values_are": "means over the cells", "cells_without_a_result": 0, "barrier_standard_error_eV": 0.08, "barrier_standard_error_is": "from the difference between a cell's two interfaces", "chemical_potentials_against_the_elements_eV": {"In": -0.38, "P": -0.38, "Hf": -1.56, "Rh": -0.52}, "cells": [{"contact_face": "(210)", "contact_strains_percent": [6.6, -4.7], "area_angstrom2": 69.7, "formula": "Hf14In32P39Rh43", "electron_barrier_eV": 0.41, "hole_barrier_eV": 0.93, "interface_energy_J_per_m2": -0.3, "rough_electron_barriers_at_the_semiconductors_upper_and_lower_faces_from_the_field_in_its_middle_eV": [0.13, 0.69], "k_mesh": [4, 4, 1], "largest_force_eV_per_angstrom": 0.105, "relaxation_settled": true, "thickest_mixed_layer_angstrom": 2.3, "contact_atoms": 57, "contact_atoms_over_3.6_angstrom_from_the_semiconductors": 24, "structure_from_the_learned_potential": {"lattice_angstrom": [[8.349, 0.0, 0.0], [0.0, 8.349, 0.0], [3.953, 1.042, 37.357]], "species": ["Hf", "Rh", "Hf", "Rh", "Rh", "Rh", "Rh", "P", "P", "Hf", "Hf", "Rh", "Rh", "Rh", "Rh", "P", "P", "P", "Rh", "Rh", "P", "In", "In", "In", "In", "P", "P", "P", "P", "In", "In", "In", "In", "P", "P", "P", "P", "In", "In", "In", "In", "P", "P", "P", "P", "In", "In", "In", "In", "P", "P", "P", "P", "In", "In", "In", "In", "P", "P", "P", "P", "In", "In", "In", "In", "P", "P", "P", "P", "In", "In", "In", "In", "P", "P", "P", "P", "In", "In", "In", "In", "Rh", "P", "P", "Rh", "P", "P", "P", "Rh", "Rh", "Hf", "Hf", "Rh", "Rh", "Rh", "Rh", "Rh", "Rh", "Hf", "Hf", "Rh", "Rh", "Rh", "Rh", "Hf", "Hf", "Rh", "Rh", "Rh", "Rh", "Rh", "Rh", "Hf", "Hf", "Rh", "Rh", "Rh", "Rh", "Rh", "Rh", "Hf", "Hf", "Rh", "Rh", "Rh", "Rh", "Rh", "Rh"], "cartesian_positions_angstrom": [[2.324, 6.694, -15.515], [4.357, 2.642, -15.534], [6.436, 6.809, -15.436], [0.208, 2.6, -15.444], [0.207, 5.143, -14.64], [4.428, 5.122, -14.621], [2.336, 0.958, -14.509], [4.707, 0.736, -14.407], [8.003, 0.706, -14.322], [6.412, 3.047, -13.884], [2.292, 3.615, -13.848], [0.757, 7.455, -13.154], [6.26, 0.071, -13.023], [6.518, 5.572, -12.826], [0.315, 2.03, -12.521], [2.766, 8.28, -12.509], [0.112, 4.297, -12.454], [4.513, 4.342, -12.419], [4.047, 2.019, -12.458], [4.101, 6.557, -12.109], [8.34, 6.208, -11.396], [6.371, 1.963, -10.73], [2.092, 2.094, -10.446], [5.926, 6.315, -10.153], [2.425, 6.285, -10.096], [6.245, 4.044, -8.972], [6.246, 0.118, -8.856], [2.113, 4.107, -8.818], [2.076, 0.091, -8.783], [4.229, 4.116, -7.393], [4.177, 8.393, -7.347], [-0.047, 4.167, -7.444], [-0.03, 8.357, -7.364], [4.186, 6.245, -5.93], [4.18, 2.093, -5.853], [-0.008, 6.243, -5.92], [-0.007, 2.105, -5.899], [6.262, 2.087, -4.428], [6.262, 6.262, -4.428], [2.087, 2.087, -4.428], [2.087, 6.262, -4.428], [6.262, 4.174, -2.952], [6.262, 0.0, -2.952], [2.087, 4.174, -2.952], [2.087, 0.0, -2.952], [0.0, 8.349, -1.476], [0.0, 4.174, -1.476], [4.174, 8.349, -1.476], [4.174, 4.174, -1.476], [0.0, 2.087, 0.0], [0.0, 6.262, 0.0], [4.174, 2.087, 0.0], [4.174, 6.262, 0.0], [2.087, 6.262, 1.476], [2.087, 2.087, 1.476], [6.262, 6.262, 1.476], [6.262, 2.087, 1.476], [2.087, 0.0, 2.952], [2.087, 4.174, 2.952], [6.262, 0.0, 2.952], [6.262, 4.174, 2.952], [4.174, 4.174, 4.428], [4.174, 8.349, 4.428], [0.0, 4.174, 4.428], [0.0, 0.0, 4.428], [4.184, 6.271, 5.949], [4.196, 2.078, 5.891], [-0.012, 6.272, 5.948], [-0.025, 2.078, 5.893], [6.257, 2.103, 7.388], [6.261, 6.237, 7.451], [2.086, 2.111, 7.278], [2.085, 6.292, 7.406], [2.09, 4.138, 8.775], [2.083, 0.096, 8.86], [6.266, 4.139, 8.953], [6.252, 0.031, 8.982], [4.065, 3.818, 10.372], [0.11, 3.814, 10.371], [0.047, 0.188, 10.403], [4.113, 0.18, 10.412], [6.245, 6.035, 10.819], [0.128, 6.275, 11.723], [4.011, 6.264, 11.733], [2.063, 5.037, 12.24], [6.258, 4.472, 12.449], [8.336, 1.227, 12.834], [4.142, 1.24, 12.834], [4.297, 3.446, 13.003], [8.201, 3.43, 13.001], [6.23, 7.4, 13.227], [2.066, 7.548, 13.256], [2.068, 1.795, 13.855], [6.24, 1.687, 13.889], [8.337, 5.944, 14.041], [4.128, 5.945, 14.056], [8.323, 0.096, 14.845], [4.155, 0.099, 14.844], [2.06, 4.276, 14.904], [6.236, 4.284, 15.07], [6.24, 6.827, 15.768], [2.062, 6.818, 15.76], [8.334, 2.652, 15.718], [4.146, 2.651, 15.733], [6.238, 1.018, 16.611], [2.064, 1.016, 16.6], [8.343, 5.17, 16.666], [4.135, 5.168, 16.675], [6.238, 3.515, 17.549], [2.069, 3.521, 17.52], [8.345, 7.705, 17.504], [4.134, 7.706, 17.498], [6.234, 6.054, 18.375], [2.068, 6.049, 18.404], [8.336, 1.879, 18.333], [4.143, 1.868, 18.363], [6.236, 0.204, 19.228], [2.068, 0.225, 19.273], [8.338, 4.38, 19.248], [4.14, 4.384, 19.281], [6.215, 2.736, 20.065], [2.083, 2.748, 20.091], [8.354, 6.902, 20.13], [4.139, 6.919, 20.128], [6.231, 5.28, 20.978], [2.08, 5.281, 21.036], [8.304, 1.041, 20.898], [4.175, 1.035, 20.988]]}, "structure_relaxed_in_r2scan": {"lattice_angstrom": [[8.349, 0.0, 0.0], [0.0, 8.349, 0.0], [3.95, 1.014, 37.373]], "species": ["Hf", "Rh", "Hf", "Rh", "Rh", "Rh", "Rh", "P", "P", "Hf", "Hf", "Rh", "Rh", "Rh", "Rh", "P", "P", "P", "Rh", "Rh", "P", "In", "In", "In", "In", "P", "P", "P", "P", "In", "In", "In", "In", "P", "P", "P", "P", "In", "In", "In", "In", "P", "P", "P", "P", "In", "In", "In", "In", "P", "P", "P", "P", "In", "In", "In", "In", "P", "P", "P", "P", "In", "In", "In", "In", "P", "P", "P", "P", "In", "In", "In", "In", "P", "P", "P", "P", "In", "In", "In", "In", "Rh", "P", "P", "Rh", "P", "P", "P", "Rh", "Rh", "Hf", "Hf", "Rh", "Rh", "Rh", "Rh", "Rh", "Rh", "Hf", "Hf", "Rh", "Rh", "Rh", "Rh", "Hf", "Hf", "Rh", "Rh", "Rh", "Rh", "Rh", "Rh", "Hf", "Hf", "Rh", "Rh", "Rh", "Rh", "Rh", "Rh", "Hf", "Hf", "Rh", "Rh", "Rh", "Rh", "Rh", "Rh"], "cartesian_positions_angstrom": [[2.344, 6.704, -15.535], [4.315, 2.635, -15.544], [6.441, 6.789, -15.518], [0.221, 2.607, -15.448], [0.195, 5.159, -14.626], [4.463, 5.121, -14.6], [2.324, 0.98, -14.515], [4.688, 0.731, -14.426], [7.947, 0.731, -14.324], [6.397, 3.066, -13.94], [2.306, 3.659, -13.843], [0.71, 7.483, -13.181], [6.214, 0.094, -13.008], [6.517, 5.606, -12.817], [0.358, 2.048, -12.529], [2.741, 8.271, -12.52], [0.083, 4.291, -12.496], [4.534, 4.355, -12.417], [4.037, 2.062, -12.455], [4.072, 6.567, -12.105], [8.367, 6.188, -11.395], [6.382, 1.964, -10.751], [2.143, 2.087, -10.443], [5.929, 6.294, -10.161], [2.4, 6.27, -10.094], [6.257, 4.031, -8.973], [6.242, 0.112, -8.87], [2.123, 4.093, -8.812], [2.07, 0.086, -8.781], [4.244, 4.103, -7.39], [4.177, 8.386, -7.354], [-0.044, 4.162, -7.439], [-0.038, 8.359, -7.364], [4.187, 6.24, -5.929], [4.18, 2.083, -5.853], [-0.008, 6.244, -5.92], [-0.007, 2.105, -5.893], [6.262, 2.087, -4.428], [6.262, 6.262, -4.428], [2.087, 2.087, -4.428], [2.087, 6.262, -4.428], [6.262, 4.174, -2.952], [6.262, 0.0, -2.952], [2.087, 4.174, -2.952], [2.087, 0.0, -2.952], [0.0, 8.349, -1.476], [0.0, 4.174, -1.476], [4.174, 8.349, -1.476], [4.174, 4.174, -1.476], [0.0, 2.087, 0.0], [0.0, 6.262, 0.0], [4.174, 2.087, 0.0], [4.174, 6.262, 0.0], [2.087, 6.262, 1.476], [2.087, 2.087, 1.476], [6.262, 6.262, 1.476], [6.262, 2.087, 1.476], [2.087, 0.0, 2.952], [2.087, 4.174, 2.952], [6.262, 0.0, 2.952], [6.262, 4.174, 2.952], [4.174, 4.174, 4.428], [4.174, 8.349, 4.428], [0.0, 4.174, 4.428], [0.0, 0.0, 4.428], [4.183, 6.266, 5.938], [4.201, 2.073, 5.883], [-0.013, 6.266, 5.938], [-0.033, 2.073, 5.884], [6.258, 2.066, 7.395], [6.259, 6.199, 7.455], [2.084, 2.098, 7.273], [2.085, 6.278, 7.411], [2.083, 4.124, 8.772], [2.082, 0.09, 8.848], [6.256, 4.076, 8.958], [6.257, -0.022, 8.991], [4.063, 3.848, 10.408], [0.098, 3.846, 10.403], [0.058, 0.239, 10.42], [4.103, 0.238, 10.42], [6.238, 6.189, 10.888], [0.196, 6.295, 11.691], [3.943, 6.3, 11.699], [2.072, 5.001, 12.243], [6.242, 4.561, 12.51], [8.33, 1.246, 12.859], [4.159, 1.246, 12.856], [4.314, 3.446, 13.05], [8.172, 3.448, 13.042], [6.246, 7.463, 13.233], [2.065, 7.554, 13.213], [2.069, 1.804, 13.899], [6.245, 1.73, 13.956], [8.327, 5.96, 13.991], [4.161, 5.963, 13.995], [8.334, 0.117, 14.854], [4.151, 0.118, 14.849], [2.074, 4.3, 14.917], [6.239, 4.286, 15.114], [6.242, 6.851, 15.76], [2.069, 6.848, 15.739], [8.334, 2.653, 15.716], [4.153, 2.642, 15.748], [6.246, 1.022, 16.632], [2.064, 1.02, 16.62], [8.338, 5.19, 16.638], [4.148, 5.189, 16.642], [6.236, 3.513, 17.562], [2.072, 3.525, 17.512], [8.339, 7.704, 17.514], [4.147, 7.706, 17.51], [6.241, 6.042, 18.376], [2.069, 6.045, 18.388], [8.336, 1.886, 18.318], [4.149, 1.868, 18.37], [6.231, 0.189, 19.246], [2.072, 0.225, 19.276], [8.341, 4.373, 19.245], [4.139, 4.383, 19.273], [6.207, 2.729, 20.064], [2.086, 2.749, 20.067], [8.345, 6.892, 20.146], [4.141, 6.906, 20.145], [6.226, 5.269, 21.007], [2.068, 5.261, 21.028], [8.3, 1.063, 20.89], [4.19, 1.038, 21.029]]}}, {"contact_face": "(100)", "contact_strains_percent": [6.6, 6.6], "area_angstrom2": 87.1, "formula": "Hf20In40P46Rh70", "electron_barrier_eV": 0.49, "hole_barrier_eV": 0.84, "interface_energy_J_per_m2": -0.83, "k_mesh": [4, 4, 1], "largest_force_eV_per_angstrom": 0.064, "relaxation_settled": true, "thickest_mixed_layer_angstrom": 1.1, "contact_atoms": 90, "contact_atoms_over_3.6_angstrom_from_the_semiconductors": 50, "structure_from_the_learned_potential": {"lattice_angstrom": [[4.174, 8.349, 0.0], [-8.349, 4.174, 0.0], [-1.258, -0.404, 40.576]], "species": ["Rh", "Hf", "Hf", "Rh", "Hf", "Hf", "Rh", "Rh", "Rh", "Hf", "P", "Rh", "P", "Rh", "Rh", "Rh", "Rh", "P", "P", "P", "Rh", "Rh", "Rh", "Rh", "Rh", "P", "In", "In", "In", "In", "In", "P", "P", "P", "P", "P", "In", "In", "In", "In", "In", "P", "P", "P", "P", "P", "In", "In", "In", "In", "In", "P", "P", "P", "P", "P", "In", "In", "In", "In", "In", "P", "P", "P", "P", "P", "In", "In", "In", "In", "In", "P", "P", "P", "P", "P", "In", "In", "In", "In", "In", "P", "P", "P", "P", "P", "In", "In", "In", "In", "In", "P", "P", "P", "P", "P", "In", "In", "In", "In", "In", "P", "Rh", "Rh", "Rh", "Rh", "Rh", "Rh", "P", "Rh", "Rh", "P", "Rh", "Rh", "P", "P", "Rh", "Hf", "Hf", "Hf", "Rh", "Rh", "Hf", "Hf", "Rh", "Rh", "Rh", "Rh", "Rh", "Rh", "Rh", "Rh", "Rh", "Rh", "Rh", "Rh", "Hf", "Hf", "Hf", "Hf", "Hf", "Rh", "Rh", "Rh", "Rh", "Rh", "Rh", "Rh", "Rh", "Rh", "Rh", "Rh", "Rh", "Rh", "Rh", "Rh", "Hf", "Hf", "Hf", "Hf", "Hf", "Rh", "Rh", "Rh", "Rh", "Rh", "Rh", "Rh", "Rh", "Rh", "Rh", "Rh", "Rh", "Rh", "Rh", "Rh"], "cartesian_positions_angstrom": [[-2.083, 6.251, -15.56], [-5.033, 6.704, -14.948], [0.86, 5.817, -14.958], [0.426, 2.929, -14.877], [-4.176, 12.52, -14.874], [-2.517, 3.346, -14.914], [-5.415, 3.71, -14.858], [-4.598, 9.582, -14.872], [1.242, 8.802, -14.863], [-1.659, 9.161, -14.916], [-2.088, 6.257, -13.434], [-6.264, 8.343, -12.843], [-4.724, 4.338, -12.847], [-6.721, 5.484, -12.836], [2.547, 7.026, -12.833], [-1.286, 1.632, -12.809], [-2.89, 10.88, -12.805], [0.557, 8.179, -12.847], [-0.151, 3.591, -12.812], [-4.027, 8.923, -12.802], [0.0, 10.431, -12.586], [-2.378, 4.268, -12.293], [-4.065, 6.568, -12.304], [-0.107, 5.95, -12.307], [-1.791, 8.249, -12.299], [-4.174, 12.521, -11.868], [-2.49, 1.994, -10.411], [-1.686, 10.513, -10.411], [-5.984, 6.323, -10.383], [1.804, 6.186, -10.382], [-2.086, 6.258, -10.295], [-2.061, 8.408, -8.873], [-2.112, 4.105, -8.876], [-6.203, 4.207, -8.881], [2.03, 8.303, -8.88], [-6.263, 8.341, -8.836], [-0.0, 8.33, -7.344], [-4.173, 4.191, -7.346], [-4.158, 8.392, -7.382], [-0.0, -0.0, -7.471], [-0.021, 4.131, -7.382], [-4.173, 2.086, -5.893], [-4.167, 6.292, -5.904], [-4.172, 10.473, -5.916], [-0.001, 2.049, -5.917], [-0.006, 6.227, -5.902], [2.087, 6.262, -4.428], [-2.087, 2.087, -4.428], [-2.087, 6.262, -4.428], [-2.087, 10.436, -4.428], [-6.262, 6.262, -4.428], [2.087, 8.349, -2.952], [-2.087, 4.174, -2.952], [-2.087, 8.349, -2.952], [-6.262, 4.174, -2.952], [2.087, 4.174, -2.952], [-4.174, 8.349, -1.476], [0.0, 0.0, -1.476], [0.0, 4.174, -1.476], [0.0, 8.349, -1.476], [-4.174, 4.174, -1.476], [-4.174, 10.436, 0.0], [0.0, 2.087, 0.0], [0.0, 6.262, 0.0], [-4.174, 2.087, 0.0], [-4.174, 6.262, 0.0], [-2.087, 6.262, 1.476], [-2.087, 10.436, 1.476], [-6.262, 6.262, 1.476], [2.087, 6.262, 1.476], [-2.087, 2.087, 1.476], [-2.087, 8.349, 2.952], [-6.262, 4.174, 2.952], [2.087, 4.174, 2.952], [2.087, 8.349, 2.952], [-2.087, 4.174, 2.952], [0.0, 4.174, 4.428], [0.0, 8.349, 4.428], [-4.174, 4.174, 4.428], [-4.174, 8.349, 4.428], [0.0, 0.0, 4.428], [-0.034, 6.266, 5.901], [-4.14, 2.081, 5.902], [-4.221, 6.263, 5.917], [-4.173, 10.436, 5.89], [0.047, 2.085, 5.917], [-6.262, 6.262, 7.493], [2.068, 6.258, 7.344], [-2.038, 2.064, 7.376], [-2.138, 6.287, 7.378], [-2.068, 10.439, 7.347], [-2.087, 4.174, 8.82], [-6.231, 4.11, 8.894], [2.054, 4.239, 8.892], [-2.122, 8.374, 8.867], [2.121, 8.322, 8.862], [0.002, 8.354, 10.355], [-0.084, 4.526, 10.366], [-4.093, 3.828, 10.365], [-4.208, 8.765, 10.395], [-4.148, 12.124, 10.397], [-6.262, 6.273, 11.833], [-0.297, 6.405, 12.296], [-3.878, 1.955, 12.296], [-1.962, 8.646, 12.292], [1.963, 8.064, 12.299], [-4.174, 10.443, 12.555], [-2.079, 4.18, 12.732], [-1.576, 1.902, 12.782], [-7.913, 4.999, 12.767], [-4.612, 7.546, 12.767], [-2.601, 6.458, 12.777], [-4.965, 4.628, 12.789], [0.787, 3.736, 12.794], [-1.885, 10.928, 12.816], [1.884, 5.784, 12.821], [0.004, 8.351, 14.491], [-2.921, 8.809, 14.767], [2.918, 7.907, 14.78], [-6.268, 6.272, 14.797], [-2.524, 11.677, 14.798], [-5.826, 9.211, 14.802], [-3.718, 2.95, 14.794], [-0.46, 5.409, 14.797], [-0.865, 2.502, 14.813], [-3.313, 5.858, 14.802], [-1.22, 9.983, 16.518], [0.396, 0.87, 16.587], [-2.092, 4.187, 16.585], [-4.561, 7.499, 16.565], [1.21, 6.72, 16.524], [-2.559, 1.224, 16.528], [-5.023, 4.58, 16.567], [0.85, 3.788, 16.584], [-1.633, 7.144, 16.514], [-4.166, 10.437, 16.577], [-3.769, 2.927, 18.397], [-6.228, 6.269, 18.397], [-0.442, 5.478, 18.4], [-2.901, 8.742, 18.393], [2.882, 7.942, 18.361], [-0.025, 8.356, 18.399], [-6.652, 3.318, 18.362], [-0.858, 2.534, 18.375], [-3.318, 5.853, 18.39], [2.505, 5.016, 18.368], [-1.259, 10.028, 20.209], [0.423, 0.808, 20.146], [-2.094, 4.192, 20.24], [-4.589, 7.52, 20.241], [1.249, 6.71, 20.186], [-2.485, 1.27, 20.184], [-4.993, 4.601, 20.236], [0.829, 3.767, 20.181], [-1.689, 7.102, 20.27], [-4.194, 10.441, 20.155], [-3.763, 2.893, 22.016], [-6.314, 6.256, 21.996], [-0.377, 5.436, 22.008], [-2.941, 8.836, 22.016], [2.932, 7.939, 22.014], [0.05, 8.405, 22.006], [-6.732, 3.307, 22.004], [-0.784, 2.456, 21.993], [-3.347, 5.847, 22.184], [2.461, 5.063, 21.996], [-1.258, 10.031, 23.896], [0.42, 0.797, 23.89], [-1.972, 4.023, 23.806], [-4.713, 7.676, 23.811], [1.245, 6.736, 23.881], [-2.462, 1.27, 23.884], [-5.172, 4.477, 23.822], [0.833, 3.763, 23.868], [-1.521, 7.234, 23.811], [-4.222, 10.435, 23.892]]}, "structure_relaxed_in_r2scan": {"lattice_angstrom": [[4.174, 8.349, 0.0], [-8.349, 4.174, 0.0], [-1.254, -0.407, 40.625]], "species": ["Rh", "Hf", "Hf", "Rh", "Hf", "Hf", "Rh", "Rh", "Rh", "Hf", "P", "Rh", "P", "Rh", "Rh", "Rh", "Rh", "P", "P", "P", "Rh", "Rh", "Rh", "Rh", "Rh", "P", "In", "In", "In", "In", "In", "P", "P", "P", "P", "P", "In", "In", "In", "In", "In", "P", "P", "P", "P", "P", "In", "In", "In", "In", "In", "P", "P", "P", "P", "P", "In", "In", "In", "In", "In", "P", "P", "P", "P", "P", "In", "In", "In", "In", "In", "P", "P", "P", "P", "P", "In", "In", "In", "In", "In", "P", "P", "P", "P", "P", "In", "In", "In", "In", "In", "P", "P", "P", "P", "P", "In", "In", "In", "In", "In", "P", "Rh", "Rh", "Rh", "Rh", "Rh", "Rh", "P", "Rh", "Rh", "P", "Rh", "Rh", "P", "P", "Rh", "Hf", "Hf", "Hf", "Rh", "Rh", "Hf", "Hf", "Rh", "Rh", "Rh", "Rh", "Rh", "Rh", "Rh", "Rh", "Rh", "Rh", "Rh", "Rh", "Hf", "Hf", "Hf", "Hf", "Hf", "Rh", "Rh", "Rh", "Rh", "Rh", "Rh", "Rh", "Rh", "Rh", "Rh", "Rh", "Rh", "Rh", "Rh", "Rh", "Hf", "Hf", "Hf", "Hf", "Hf", "Rh", "Rh", "Rh", "Rh", "Rh", "Rh", "Rh", "Rh", "Rh", "Rh", "Rh", "Rh", "Rh", "Rh", "Rh"], "cartesian_positions_angstrom": [[-2.091, 6.257, -15.57], [-5.055, 6.7, -15.003], [0.882, 5.814, -15.006], [0.427, 2.913, -14.888], [-4.173, 12.521, -14.941], [-2.5, 3.327, -14.97], [-5.423, 3.708, -14.868], [-4.601, 9.603, -14.889], [1.246, 8.809, -14.873], [-1.675, 9.188, -14.972], [-2.089, 6.261, -13.446], [-6.263, 8.345, -12.867], [-4.682, 4.335, -12.896], [-6.685, 5.437, -12.861], [2.51, 7.083, -12.861], [-1.263, 1.658, -12.827], [-2.912, 10.861, -12.827], [0.508, 8.186, -12.898], [-0.159, 3.638, -12.868], [-4.019, 8.883, -12.867], [-0.0, 10.434, -12.553], [-2.38, 4.264, -12.334], [-4.071, 6.565, -12.323], [-0.104, 5.957, -12.327], [-1.796, 8.258, -12.335], [-4.175, 12.522, -11.988], [-2.456, 2.035, -10.414], [-1.718, 10.486, -10.413], [-6.038, 6.355, -10.401], [1.86, 6.167, -10.402], [-2.087, 6.262, -10.298], [-2.069, 8.402, -8.852], [-2.106, 4.12, -8.853], [-6.207, 4.218, -8.9], [2.032, 8.305, -8.9], [-6.262, 8.349, -8.813], [0.008, 8.333, -7.348], [-4.182, 4.191, -7.349], [-4.153, 8.385, -7.357], [-0.0, -0.0, -7.471], [-0.022, 4.138, -7.357], [-4.174, 2.087, -5.893], [-4.17, 6.284, -5.897], [-4.173, 10.478, -5.914], [-0.002, 2.045, -5.914], [-0.005, 6.239, -5.897], [2.087, 6.262, -4.428], [-2.087, 2.087, -4.428], [-2.087, 6.262, -4.428], [-2.087, 10.436, -4.428], [-6.262, 6.262, -4.428], [2.087, 8.349, -2.952], [-2.087, 4.174, -2.952], [-2.087, 8.349, -2.952], [-6.262, 4.174, -2.952], [2.087, 4.174, -2.952], [-4.174, 8.349, -1.476], [0.0, 0.0, -1.476], [0.0, 4.174, -1.476], [0.0, 8.349, -1.476], [-4.174, 4.174, -1.476], [-4.174, 10.436, 0.0], [0.0, 2.087, 0.0], [0.0, 6.262, 0.0], [-4.174, 2.087, 0.0], [-4.174, 6.262, 0.0], [-2.087, 6.262, 1.476], [-2.087, 10.436, 1.476], [-6.262, 6.262, 1.476], [2.087, 6.262, 1.476], [-2.087, 2.087, 1.476], [-2.087, 8.349, 2.952], [-6.262, 4.174, 2.952], [2.087, 4.174, 2.952], [2.087, 8.349, 2.952], [-2.087, 4.174, 2.952], [0.0, 4.174, 4.428], [0.0, 8.349, 4.428], [-4.174, 4.174, 4.428], [-4.174, 8.349, 4.428], [0.0, 0.0, 4.428], [-0.027, 6.266, 5.891], [-4.148, 2.084, 5.891], [-4.22, 6.266, 5.911], [-4.174, 10.436, 5.893], [0.047, 2.083, 5.911], [-6.261, 6.263, 7.476], [2.066, 6.25, 7.342], [-2.046, 2.064, 7.351], [-2.128, 6.289, 7.353], [-2.066, 10.45, 7.343], [-2.086, 4.176, 8.79], [-6.212, 4.118, 8.898], [2.037, 4.235, 8.898], [-2.113, 8.372, 8.844], [2.113, 8.329, 8.842], [0.001, 8.354, 10.35], [-0.113, 4.496, 10.382], [-4.06, 3.863, 10.379], [-4.2, 8.73, 10.364], [-4.151, 12.153, 10.365], [-6.263, 6.268, 11.917], [-0.287, 6.416, 12.286], [-3.891, 1.945, 12.285], [-2.021, 8.646, 12.262], [2.018, 8.065, 12.268], [-4.174, 10.445, 12.514], [-2.087, 4.179, 12.725], [-1.638, 1.895, 12.839], [-7.94, 5.004, 12.758], [-4.587, 7.536, 12.758], [-2.541, 6.465, 12.831], [-5.024, 4.598, 12.8], [0.851, 3.765, 12.804], [-1.881, 10.876, 12.862], [1.88, 5.837, 12.866], [0.0, 8.35, 14.498], [-2.9, 8.795, 14.804], [2.904, 7.922, 14.816], [-6.269, 6.27, 14.836], [-2.546, 11.689, 14.788], [-5.802, 9.208, 14.793], [-3.738, 2.937, 14.828], [-0.442, 5.419, 14.826], [-0.847, 2.519, 14.802], [-3.331, 5.837, 14.794], [-1.226, 10.0, 16.534], [0.389, 0.864, 16.595], [-2.092, 4.182, 16.559], [-4.556, 7.503, 16.574], [1.217, 6.704, 16.536], [-2.553, 1.234, 16.537], [-5.034, 4.567, 16.579], [0.856, 3.798, 16.583], [-1.635, 7.131, 16.526], [-4.162, 10.439, 16.572], [-3.756, 2.936, 18.408], [-6.234, 6.269, 18.405], [-0.441, 5.456, 18.409], [-2.913, 8.747, 18.404], [2.9, 7.934, 18.375], [-0.019, 8.349, 18.404], [-6.673, 3.334, 18.414], [-0.856, 2.547, 18.411], [-3.326, 5.839, 18.404], [2.52, 5.012, 18.41], [-1.252, 10.02, 20.21], [0.416, 0.814, 20.193], [-2.101, 4.206, 20.261], [-4.582, 7.505, 20.261], [1.251, 6.711, 20.202], [-2.487, 1.256, 20.203], [-4.975, 4.618, 20.26], [0.833, 3.76, 20.212], [-1.701, 7.089, 20.27], [-4.194, 10.445, 20.2], [-3.762, 2.888, 22.043], [-6.292, 6.258, 22.036], [-0.387, 5.441, 22.042], [-2.921, 8.819, 22.046], [2.925, 7.938, 22.049], [0.037, 8.404, 22.008], [-6.707, 3.306, 21.995], [-0.79, 2.469, 21.991], [-3.346, 5.852, 22.223], [2.457, 5.052, 21.996], [-1.254, 10.027, 23.926], [0.432, 0.807, 23.9], [-1.98, 4.032, 23.845], [-4.7, 7.674, 23.847], [1.237, 6.722, 23.902], [-2.478, 1.274, 23.9], [-5.16, 4.47, 23.862], [0.836, 3.76, 23.9], [-1.528, 7.227, 23.858], [-4.201, 10.433, 23.902]]}}, {"contact_face": "(110)", "contact_strains_percent": [1.1, -4.7], "area_angstrom2": 104.6, "formula": "Hf21In48P55Rh65", "electron_barrier_eV": 0.51, "hole_barrier_eV": 0.83, "interface_energy_J_per_m2": 0.09, "rough_electron_barriers_at_the_semiconductors_upper_and_lower_faces_from_the_field_in_its_middle_eV": [0.44, 0.57], "k_mesh": [4, 2, 1], "largest_force_eV_per_angstrom": 0.051, "relaxation_settled": true, "thickest_mixed_layer_angstrom": 1.9, "contact_atoms": 86, "contact_atoms_over_3.6_angstrom_from_the_semiconductors": 40, "structure_from_the_learned_potential": {"lattice_angstrom": [[4.174, 8.349, 0.0], [-8.349, 8.349, 0.0], [-0.987, 4.158, 36.718]], "species": ["Rh", "Rh", "Rh", "Rh", "Rh", "Rh", "Rh", "Rh", "Rh", "Rh", "Hf", "Hf", "Hf", "Hf", "Rh", "Hf", "Rh", "Rh", "Rh", "Rh", "P", "P", "P", "P", "P", "Rh", "Rh", "Rh", "Rh", "P", "Rh", "Rh", "P", "In", "In", "In", "In", "In", "In", "P", "P", "P", "P", "P", "P", "In", "In", "In", "In", "In", "In", "P", "P", "P", "P", "P", "P", "In", "In", "In", "In", "In", "In", "P", "P", "P", "P", "P", "P", "In", "In", "In", "In", "In", "In", "P", "P", "P", "P", "P", "P", "In", "In", "In", "In", "In", "In", "P", "P", "P", "P", "P", "P", "In", "In", "In", "In", "In", "In", "P", "P", "P", "P", "P", "P", "In", "In", "In", "In", "In", "In", "P", "P", "P", "P", "P", "P", "In", "In", "In", "In", "In", "In", "Hf", "P", "P", "Rh", "P", "P", "Rh", "Rh", "Rh", "Rh", "Rh", "Rh", "Rh", "Rh", "P", "P", "Rh", "Rh", "Hf", "Hf", "Rh", "Hf", "Rh", "Rh", "Hf", "Hf", "Rh", "Rh", "Rh", "Rh", "Rh", "Rh", "Rh", "Rh", "Rh", "Rh", "Hf", "Hf", "Hf", "Hf", "Hf", "Rh", "Rh", "Rh", "Rh", "Rh", "Rh", "Rh", "Rh", "Rh", "Rh", "Rh", "Rh", "Rh", "Rh", "Rh", "Hf", "Hf", "Hf", "Hf", "Hf", "Rh", "Rh", "Rh", "Rh", "Rh"], "cartesian_positions_angstrom": [[-6.102, 10.012, -15.491], [-1.528, 9.164, -15.466], [-2.34, 2.382, -15.46], [1.005, 4.096, -15.473], [-4.884, 7.402, -15.448], [-2.769, 11.612, -15.411], [-0.254, 6.558, -15.438], [-3.605, 4.989, -15.412], [3.062, 8.223, -15.414], [-3.994, 14.146, -15.357], [-0.391, 11.317, -14.159], [-3.95, 9.504, -14.133], [2.022, 6.091, -14.052], [-1.365, 4.434, -14.069], [-0.031, 1.975, -14.016], [-7.034, 8.003, -14.005], [-2.528, 7.101, -13.934], [0.733, 8.638, -13.878], [-1.913, 13.674, -13.696], [-4.902, 12.036, -13.702], [1.255, 3.579, -13.174], [-1.497, 9.087, -13.116], [-0.414, 6.823, -13.045], [2.926, 8.572, -13.029], [-4.623, 6.96, -13.049], [1.828, 10.678, -12.581], [-4.32, 14.825, -12.51], [-2.494, 11.178, -12.463], [-3.553, 5.033, -12.428], [-4.7, 10.577, -11.82], [0.115, 5.061, -11.818], [-5.593, 8.418, -11.646], [0.026, 11.449, -11.415], [-2.369, 14.044, -10.889], [2.31, 6.284, -10.507], [-2.095, 6.014, -10.4], [-6.905, 10.588, -10.229], [-1.532, 2.164, -10.097], [-1.998, 10.427, -9.991], [-6.259, 8.192, -9.199], [-2.085, 8.174, -8.919], [2.088, 8.307, -8.906], [2.043, 4.295, -8.833], [-2.123, 12.61, -8.748], [-2.061, 4.18, -8.619], [0.056, -0.065, -7.508], [0.042, 4.216, -7.246], [0.017, 8.329, -7.416], [-0.023, 12.558, -7.288], [-4.278, 8.34, -7.534], [-4.234, 12.523, -7.341], [0.026, 2.022, -5.932], [0.008, 6.314, -5.847], [-0.016, 10.412, -5.91], [-4.186, 6.334, -5.899], [-4.183, 10.388, -5.943], [-4.17, 14.625, -5.898], [-6.262, 6.262, -4.428], [-6.262, 10.436, -4.428], [2.087, 6.262, -4.428], [-2.087, 2.087, -4.428], [-2.087, 6.262, -4.428], [-2.087, 10.436, -4.428], [-6.262, 8.349, -2.952], [2.087, 4.174, -2.952], [2.087, 8.349, -2.952], [-2.087, 4.174, -2.952], [-2.087, 8.349, -2.952], [-2.087, 12.524, -2.952], [0.0, 12.524, -1.476], [-4.174, 8.349, -1.476], [-4.174, 12.524, -1.476], [0.0, 0.0, -1.476], [0.0, 4.174, -1.476], [0.0, 8.349, -1.476], [-4.174, 6.262, 0.0], [-4.174, 10.436, 0.0], [-4.174, 14.611, 0.0], [0.0, 2.087, 0.0], [0.0, 6.262, 0.0], [0.0, 10.436, 0.0], [-2.087, 2.087, 1.476], [-2.087, 6.262, 1.476], [-2.087, 10.436, 1.476], [-2.087, 14.611, 1.476], [-6.262, 10.436, 1.476], [2.087, 6.262, 1.476], [-2.087, 4.174, 2.952], [-2.087, 8.349, 2.952], [-2.087, 12.524, 2.952], [-6.262, 8.349, 2.952], [2.087, 4.174, 2.952], [2.087, 8.349, 2.952], [0.0, 0.0, 4.428], [0.0, 4.174, 4.428], [0.0, 8.349, 4.428], [-4.174, 4.174, 4.428], [-4.174, 8.349, 4.428], [-4.174, 12.524, 4.428], [0.002, 2.081, 5.898], [-0.093, 6.269, 5.879], [-0.012, 10.456, 5.923], [-4.163, 6.255, 5.948], [-4.11, 10.446, 5.909], [-4.147, 14.582, 5.886], [-2.085, 14.59, 7.426], [-6.214, 10.406, 7.324], [2.038, 6.22, 7.221], [-2.094, 2.181, 7.388], [-2.1, 6.208, 7.504], [-2.064, 10.542, 7.471], [2.279, 8.302, 8.665], [1.87, 4.159, 8.708], [-6.286, 8.336, 8.836], [-2.107, 8.422, 8.863], [-2.005, 4.146, 9.023], [-1.99, 12.569, 9.105], [0.222, 8.288, 9.993], [-4.377, 12.853, 10.018], [0.014, 0.326, 10.354], [0.168, 3.74, 10.672], [-3.875, 4.496, 10.795], [-5.433, 7.298, 11.051], [-2.479, 8.864, 11.394], [-4.244, 10.746, 11.505], [-1.101, 6.37, 11.69], [-2.054, 11.822, 11.834], [3.043, 6.062, 11.916], [1.6, 10.076, 11.94], [-0.459, 1.809, 12.506], [-3.304, 6.619, 12.602], [0.954, 5.618, 12.594], [-3.592, 15.722, 12.636], [-0.036, 8.348, 12.652], [-1.829, 4.196, 12.678], [-6.026, 11.515, 12.732], [-4.683, 8.992, 12.912], [-2.664, 13.645, 13.244], [-1.056, 10.353, 13.288], [-4.868, 13.626, 14.037], [1.149, 10.426, 14.096], [2.347, 7.864, 14.13], [-4.312, 4.518, 14.158], [-2.348, 8.646, 14.196], [-3.605, 11.156, 14.19], [-5.573, 6.935, 14.223], [0.221, 3.673, 14.328], [-6.919, 9.493, 14.32], [-1.053, 6.194, 14.396], [0.058, 8.301, 15.579], [-3.785, 15.717, 15.59], [-1.242, 10.78, 15.605], [-2.514, 13.211, 15.608], [-5.827, 11.614, 15.627], [1.296, 5.786, 15.628], [-0.845, 1.563, 15.646], [-2.105, 4.058, 15.649], [-3.348, 6.557, 15.65], [-4.578, 9.09, 15.673], [-2.276, 8.667, 17.06], [-4.799, 13.674, 17.061], [1.052, 10.338, 17.084], [-5.648, 6.992, 17.03], [0.221, 3.676, 17.057], [-1.022, 6.182, 17.055], [-3.528, 11.167, 17.022], [2.31, 7.841, 17.014], [-4.399, 4.48, 16.999], [-6.886, 9.491, 17.048], [-4.586, 9.087, 18.46], [1.275, 5.76, 18.454], [-1.238, 10.751, 18.46], [-3.751, 15.757, 18.448], [-2.092, 4.078, 18.443], [-3.348, 6.573, 18.435], [-5.84, 11.578, 18.446], [0.025, 8.254, 18.442], [-2.494, 13.255, 18.446], [-0.82, 1.585, 18.466], [-3.537, 11.18, 19.832], [2.347, 7.875, 19.859], [-4.381, 4.485, 19.845], [-6.906, 9.487, 19.871], [-1.059, 6.154, 19.834], [-2.292, 8.658, 19.88], [-4.791, 13.662, 19.863], [1.065, 10.333, 19.893], [-5.621, 7.008, 19.851], [0.201, 3.684, 19.901]]}, "structure_relaxed_in_r2scan": {"lattice_angstrom": [[4.174, 8.349, 0.0], [-8.349, 8.349, 0.0], [-0.989, 4.127, 36.691]], "species": ["Rh", "Rh", "Rh", "Rh", "Rh", "Rh", "Rh", "Rh", "Rh", "Rh", "Hf", "Hf", "Hf", "Hf", "Rh", "Hf", "Rh", "Rh", "Rh", "Rh", "P", "P", "P", "P", "P", "Rh", "Rh", "Rh", "Rh", "P", "Rh", "Rh", "P", "In", "In", "In", "In", "In", "In", "P", "P", "P", "P", "P", "P", "In", "In", "In", "In", "In", "In", "P", "P", "P", "P", "P", "P", "In", "In", "In", "In", "In", "In", "P", "P", "P", "P", "P", "P", "In", "In", "In", "In", "In", "In", "P", "P", "P", "P", "P", "P", "In", "In", "In", "In", "In", "In", "P", "P", "P", "P", "P", "P", "In", "In", "In", "In", "In", "In", "P", "P", "P", "P", "P", "P", "In", "In", "In", "In", "In", "In", "P", "P", "P", "P", "P", "P", "In", "In", "In", "In", "In", "In", "Hf", "P", "P", "Rh", "P", "P", "Rh", "Rh", "Rh", "Rh", "Rh", "Rh", "Rh", "Rh", "P", "P", "Rh", "Rh", "Hf", "Hf", "Rh", "Hf", "Rh", "Rh", "Hf", "Hf", "Rh", "Rh", "Rh", "Rh", "Rh", "Rh", "Rh", "Rh", "Rh", "Rh", "Hf", "Hf", "Hf", "Hf", "Hf", "Rh", "Rh", "Rh", "Rh", "Rh", "Rh", "Rh", "Rh", "Rh", "Rh", "Rh", "Rh", "Rh", "Rh", "Rh", "Hf", "Hf", "Hf", "Hf", "Hf", "Rh", "Rh", "Rh", "Rh", "Rh"], "cartesian_positions_angstrom": [[-6.105, 10.04, -15.433], [-1.524, 9.176, -15.437], [-2.335, 2.417, -15.414], [1.014, 4.102, -15.449], [-4.856, 7.413, -15.404], [-2.783, 11.631, -15.365], [-0.266, 6.604, -15.377], [-3.594, 5.015, -15.374], [3.042, 8.262, -15.394], [-4.017, 14.168, -15.306], [-0.377, 11.338, -14.158], [-3.96, 9.524, -14.101], [2.005, 6.116, -14.023], [-1.344, 4.482, -14.02], [-0.043, 1.994, -14.004], [-7.032, 8.015, -13.977], [-2.51, 7.127, -13.852], [0.745, 8.665, -13.837], [-1.866, 13.733, -13.745], [-4.88, 12.06, -13.656], [1.284, 3.566, -13.181], [-1.488, 9.127, -13.111], [-0.369, 6.833, -12.958], [2.95, 8.57, -13.007], [-4.616, 7.007, -12.993], [1.823, 10.73, -12.584], [-4.285, 14.771, -12.522], [-2.462, 11.211, -12.482], [-3.594, 5.013, -12.469], [-4.645, 10.604, -11.777], [0.233, 5.055, -11.765], [-5.55, 8.462, -11.539], [-0.03, 11.441, -11.419], [-2.347, 14.094, -10.836], [2.382, 6.283, -10.486], [-2.078, 5.968, -10.478], [-7.014, 10.548, -10.319], [-1.61, 2.123, -10.063], [-2.087, 10.419, -9.994], [-6.236, 8.17, -9.185], [-2.072, 8.146, -8.966], [2.071, 8.276, -8.875], [2.034, 4.23, -8.888], [-2.118, 12.604, -8.741], [-2.073, 4.18, -8.635], [0.064, -0.074, -7.508], [0.05, 4.212, -7.274], [-0.01, 8.312, -7.412], [-0.022, 12.556, -7.275], [-4.234, 8.316, -7.54], [-4.247, 12.525, -7.351], [0.027, 2.022, -5.941], [0.004, 6.297, -5.851], [-0.017, 10.401, -5.909], [-4.184, 6.329, -5.89], [-4.183, 10.382, -5.958], [-4.173, 14.62, -5.898], [-6.262, 6.262, -4.428], [-6.262, 10.436, -4.428], [2.087, 6.262, -4.428], [-2.087, 2.087, -4.428], [-2.087, 6.262, -4.428], [-2.087, 10.436, -4.428], [-6.262, 8.349, -2.952], [2.087, 4.174, -2.952], [2.087, 8.349, -2.952], [-2.087, 4.174, -2.952], [-2.087, 8.349, -2.952], [-2.087, 12.524, -2.952], [0.0, 12.524, -1.476], [-4.174, 8.349, -1.476], [-4.174, 12.524, -1.476], [0.0, 0.0, -1.476], [0.0, 4.174, -1.476], [0.0, 8.349, -1.476], [-4.174, 6.262, 0.0], [-4.174, 10.436, 0.0], [-4.174, 14.611, 0.0], [0.0, 2.087, 0.0], [0.0, 6.262, 0.0], [0.0, 10.436, 0.0], [-2.087, 2.087, 1.476], [-2.087, 6.262, 1.476], [-2.087, 10.436, 1.476], [-2.087, 14.611, 1.476], [-6.262, 10.436, 1.476], [2.087, 6.262, 1.476], [-2.087, 4.174, 2.952], [-2.087, 8.349, 2.952], [-2.087, 12.524, 2.952], [-6.262, 8.349, 2.952], [2.087, 4.174, 2.952], [2.087, 8.349, 2.952], [0.0, 0.0, 4.428], [0.0, 4.174, 4.428], [0.0, 8.349, 4.428], [-4.174, 4.174, 4.428], [-4.174, 8.349, 4.428], [-4.174, 12.524, 4.428], [0.004, 2.086, 5.895], [-0.078, 6.274, 5.871], [-0.024, 10.458, 5.925], [-4.174, 6.256, 5.948], [-4.111, 10.451, 5.912], [-4.139, 14.58, 5.892], [-2.089, 14.6, 7.449], [-6.214, 10.407, 7.325], [2.047, 6.216, 7.222], [-2.097, 2.186, 7.369], [-2.09, 6.234, 7.468], [-2.072, 10.554, 7.484], [2.274, 8.308, 8.659], [1.881, 4.161, 8.717], [-6.275, 8.353, 8.85], [-2.097, 8.42, 8.872], [-1.997, 4.176, 8.981], [-1.979, 12.584, 9.152], [0.243, 8.336, 10.022], [-4.381, 12.838, 10.048], [0.0, 0.314, 10.349], [0.133, 3.766, 10.644], [-3.854, 4.495, 10.775], [-5.452, 7.319, 11.078], [-2.431, 8.743, 11.398], [-4.212, 10.694, 11.509], [-1.102, 6.328, 11.7], [-2.104, 11.816, 11.797], [2.994, 6.061, 11.922], [1.642, 10.113, 11.994], [-0.403, 1.81, 12.491], [-3.32, 6.593, 12.64], [0.938, 5.613, 12.618], [-3.615, 15.694, 12.643], [-0.009, 8.343, 12.675], [-1.897, 4.129, 12.681], [-5.974, 11.533, 12.706], [-4.64, 8.997, 12.924], [-2.636, 13.644, 13.258], [-1.09, 10.349, 13.29], [-4.84, 13.64, 14.056], [1.091, 10.391, 14.155], [2.362, 7.866, 14.12], [-4.323, 4.502, 14.169], [-2.328, 8.637, 14.208], [-3.611, 11.15, 14.223], [-5.574, 6.951, 14.226], [0.23, 3.676, 14.304], [-6.905, 9.496, 14.329], [-1.075, 6.18, 14.402], [0.06, 8.295, 15.558], [-3.788, 15.704, 15.57], [-1.251, 10.757, 15.621], [-2.517, 13.222, 15.611], [-5.822, 11.632, 15.613], [1.287, 5.786, 15.609], [-0.85, 1.565, 15.624], [-2.108, 4.031, 15.623], [-3.363, 6.545, 15.633], [-4.577, 9.088, 15.67], [-2.272, 8.646, 17.066], [-4.806, 13.667, 17.08], [1.051, 10.324, 17.121], [-5.648, 6.998, 17.036], [0.222, 3.672, 17.043], [-1.026, 6.175, 17.056], [-3.524, 11.159, 17.031], [2.308, 7.835, 17.023], [-4.403, 4.476, 17.012], [-6.884, 9.501, 17.052], [-4.585, 9.086, 18.465], [1.27, 5.748, 18.456], [-1.246, 10.745, 18.473], [-3.75, 15.758, 18.441], [-2.09, 4.065, 18.439], [-3.347, 6.578, 18.439], [-5.848, 11.571, 18.454], [0.021, 8.236, 18.453], [-2.503, 13.253, 18.439], [-0.814, 1.585, 18.461], [-3.534, 11.172, 19.843], [2.357, 7.869, 19.85], [-4.382, 4.484, 19.841], [-6.925, 9.479, 19.892], [-1.061, 6.135, 19.826], [-2.293, 8.652, 19.888], [-4.794, 13.656, 19.863], [1.044, 10.324, 19.902], [-5.636, 7.011, 19.845], [0.206, 3.675, 19.908]]}}, {"contact_face": "(110)", "contact_strains_percent": [6.6, 0.5], "area_angstrom2": 69.7, "formula": "Hf17In32P39Rh49", "electron_barrier_eV": 0.42, "hole_barrier_eV": 0.91, "interface_energy_J_per_m2": -0.13, "rough_electron_barriers_at_the_semiconductors_upper_and_lower_faces_from_the_field_in_its_middle_eV": [0.51, 0.34], "k_mesh": [4, 2, 1], "largest_force_eV_per_angstrom": 0.053, "relaxation_settled": true, "thickest_mixed_layer_angstrom": 1.7, "contact_atoms": 66, "contact_atoms_over_3.6_angstrom_from_the_semiconductors": 41, "structure_from_the_learned_potential": {"lattice_angstrom": [[4.174, 4.174, 0.0], [-8.349, 8.349, 0.0], [0.309, 2.022, 40.481]], "species": ["Hf", "Rh", "Hf", "Hf", "Rh", "Rh", "Rh", "Rh", "Rh", "Rh", "Rh", "Rh", "P", "Hf", "Hf", "Rh", "Rh", "P", "P", "P", "Rh", "Rh", "P", "In", "In", "In", "In", "P", "P", "P", "P", "In", "In", "In", "In", "P", "P", "P", "P", "In", "In", "In", "In", "P", "P", "P", "P", "In", "In", "In", "In", "P", "P", "P", "P", "In", "In", "In", "In", "P", "P", "P", "P", "In", "In", "In", "In", "P", "P", "P", "P", "In", "In", "In", "In", "P", "P", "P", "P", "In", "In", "In", "In", "P", "P", "P", "P", "P", "P", "Rh", "Rh", "Rh", "Hf", "Hf", "Hf", "Rh", "Rh", "Rh", "Rh", "Rh", "Rh", "Rh", "Rh", "Rh", "Hf", "Hf", "Hf", "Rh", "Rh", "Rh", "Rh", "Rh", "Rh", "Hf", "Hf", "Hf", "Rh", "Rh", "Rh", "Rh", "Rh", "Rh", "Rh", "Rh", "Rh", "Hf", "Hf", "Hf", "Rh", "Rh", "Rh", "Rh", "Rh", "Rh", "Rh", "Rh", "Rh"], "cartesian_positions_angstrom": [[-5.141, 9.086, -16.236], [-3.039, 11.18, -16.187], [0.433, 3.523, -16.131], [-2.387, 6.34, -16.121], [2.513, 5.606, -16.096], [-0.302, 8.415, -16.064], [-2.089, 3.824, -14.762], [0.102, 6.03, -14.691], [0.786, 0.994, -14.6], [2.965, 3.144, -14.589], [-4.858, 6.658, -14.572], [-2.728, 8.852, -14.544], [-3.071, 11.177, -14.018], [2.514, 5.582, -13.544], [-0.268, 8.386, -13.525], [0.369, 3.592, -13.269], [-2.3, 6.274, -13.097], [1.918, 2.009, -12.882], [-3.901, 7.861, -12.837], [-1.818, 4.004, -12.519], [-6.129, 8.084, -12.436], [-4.152, 10.104, -12.351], [-0.022, 5.754, -12.321], [-2.013, 2.035, -10.515], [-2.179, 6.341, -10.419], [-2.398, 10.511, -10.382], [-5.706, 10.398, -10.183], [-2.132, 4.178, -8.972], [-2.068, 8.395, -8.91], [2.084, 4.173, -8.877], [-6.278, 8.34, -8.784], [4.14, 4.209, -7.331], [-0.048, 4.175, -7.441], [0.01, 8.336, -7.403], [-4.152, 8.319, -7.36], [-0.009, 2.129, -5.906], [-0.001, 6.249, -5.936], [-4.166, 6.232, -5.91], [-4.17, 10.43, -5.913], [-2.087, 10.436, -4.428], [-6.262, 10.436, -4.428], [2.087, 6.262, -4.428], [-2.087, 6.262, -4.428], [-6.262, 8.349, -2.952], [2.087, 4.174, -2.952], [-2.087, 4.174, -2.952], [-2.087, 8.349, -2.952], [0.0, 8.349, -1.476], [-4.174, 8.349, -1.476], [4.174, 4.174, -1.476], [0.0, 4.174, -1.476], [-4.174, 6.262, 0.0], [-4.174, 10.436, 0.0], [0.0, 2.087, 0.0], [0.0, 6.262, 0.0], [2.087, 6.262, 1.476], [-2.087, 6.262, 1.476], [-2.087, 10.436, 1.476], [2.087, 2.087, 1.476], [-2.087, 4.174, 2.952], [-2.087, 8.349, 2.952], [-6.262, 8.349, 2.952], [2.087, 4.174, 2.952], [4.174, 4.174, 4.428], [0.0, 4.174, 4.428], [0.0, 8.349, 4.428], [-4.174, 8.349, 4.428], [0.001, 2.085, 5.838], [-0.049, 6.276, 5.933], [-4.174, 6.261, 5.92], [-4.121, 10.421, 5.934], [-2.019, 10.432, 7.468], [2.062, 2.043, 7.304], [2.116, 6.297, 7.306], [-2.152, 6.266, 7.466], [2.082, 4.169, 8.678], [-2.021, 4.122, 8.901], [-6.317, 8.4, 8.906], [-2.086, 8.348, 9.023], [0.08, 7.518, 10.214], [-4.245, 9.186, 10.225], [-4.316, 12.132, 10.252], [0.136, 4.573, 10.266], [-0.748, 1.252, 12.437], [0.826, 2.892, 12.443], [-6.343, 6.744, 12.538], [-1.956, 5.75, 12.537], [-3.544, 4.135, 12.596], [-4.749, 8.352, 12.601], [-1.385, 3.464, 13.341], [-6.905, 9.021, 13.357], [-4.148, 6.242, 13.47], [-4.833, 11.11, 13.542], [0.714, 5.551, 13.544], [-2.059, 8.331, 13.635], [3.116, 5.143, 14.756], [1.115, 3.167, 14.759], [0.324, 7.911, 14.847], [-1.655, 5.927, 14.848], [-4.437, 8.748, 14.849], [-2.461, 10.727, 14.852], [0.736, 5.532, 16.164], [-4.851, 11.127, 16.165], [-2.055, 8.327, 16.203], [-1.355, 3.45, 16.237], [-6.938, 9.035, 16.234], [-4.146, 6.241, 16.288], [-6.575, 6.606, 17.581], [-1.004, 1.038, 17.541], [-3.774, 3.809, 17.574], [-4.51, 8.673, 17.576], [1.06, 3.1, 17.544], [-1.713, 5.873, 17.578], [-4.846, 11.121, 18.921], [0.728, 5.548, 18.93], [-2.056, 8.332, 18.948], [-6.928, 9.029, 18.927], [-1.357, 3.458, 18.942], [-4.141, 6.242, 18.961], [-4.482, 8.678, 20.307], [1.073, 3.124, 20.294], [-1.702, 5.894, 20.297], [-6.578, 6.585, 20.312], [-1.023, 1.028, 20.294], [-3.794, 3.804, 20.307], [-6.931, 9.034, 21.587], [-1.369, 3.467, 21.657], [-4.139, 6.238, 21.66], [-4.84, 11.115, 21.643], [0.728, 5.55, 21.662], [-2.052, 8.329, 21.669], [-6.582, 6.581, 23.039], [-1.016, 1.015, 23.033], [-3.818, 3.796, 23.047], [-4.475, 8.683, 23.036], [1.084, 3.125, 23.033], [-1.69, 5.924, 23.018]]}, "structure_relaxed_in_r2scan": {"lattice_angstrom": [[4.174, 4.174, 0.0], [-8.349, 8.349, 0.0], [0.314, 1.957, 40.481]], "species": ["Hf", "Rh", "Hf", "Hf", "Rh", "Rh", "Rh", "Rh", "Rh", "Rh", "Rh", "Rh", "P", "Hf", "Hf", "Rh", "Rh", "P", "P", "P", "Rh", "Rh", "P", "In", "In", "In", "In", "P", "P", "P", "P", "In", "In", "In", "In", "P", "P", "P", "P", "In", "In", "In", "In", "P", "P", "P", "P", "In", "In", "In", "In", "P", "P", "P", "P", "In", "In", "In", "In", "P", "P", "P", "P", "In", "In", "In", "In", "P", "P", "P", "P", "In", "In", "In", "In", "P", "P", "P", "P", "In", "In", "In", "In", "P", "P", "P", "P", "P", "P", "Rh", "Rh", "Rh", "Hf", "Hf", "Hf", "Rh", "Rh", "Rh", "Rh", "Rh", "Rh", "Rh", "Rh", "Rh", "Hf", "Hf", "Hf", "Rh", "Rh", "Rh", "Rh", "Rh", "Rh", "Hf", "Hf", "Hf", "Rh", "Rh", "Rh", "Rh", "Rh", "Rh", "Rh", "Rh", "Rh", "Hf", "Hf", "Hf", "Rh", "Rh", "Rh", "Rh", "Rh", "Rh", "Rh", "Rh", "Rh"], "cartesian_positions_angstrom": [[-5.148, 9.144, -16.204], [-3.057, 11.246, -16.201], [0.425, 3.596, -16.155], [-2.385, 6.399, -16.138], [2.501, 5.67, -16.108], [-0.303, 8.48, -16.089], [-2.08, 3.904, -14.774], [0.089, 6.082, -14.699], [0.743, 1.054, -14.61], [2.949, 3.237, -14.568], [-4.889, 6.699, -14.552], [-2.736, 8.903, -14.525], [-3.097, 11.223, -14.027], [2.519, 5.66, -13.488], [-0.269, 8.429, -13.548], [0.352, 3.652, -13.356], [-2.314, 6.329, -13.132], [1.875, 2.064, -12.919], [-3.932, 7.898, -12.852], [-1.823, 4.085, -12.545], [-6.168, 8.148, -12.445], [-4.195, 10.13, -12.366], [-0.027, 5.802, -12.329], [-1.761, 1.904, -10.488], [-2.104, 6.28, -10.412], [-2.452, 10.566, -10.389], [-5.789, 10.326, -10.183], [-2.08, 4.103, -8.997], [-2.048, 8.398, -8.962], [2.058, 4.091, -8.829], [-6.273, 8.303, -8.709], [4.119, 4.174, -7.304], [-0.058, 4.154, -7.404], [0.043, 8.314, -7.446], [-4.111, 8.292, -7.359], [-0.019, 2.1, -5.881], [-0.001, 6.249, -5.931], [-4.158, 6.203, -5.912], [-4.166, 10.397, -5.894], [-2.087, 10.436, -4.428], [-6.262, 10.436, -4.428], [2.087, 6.262, -4.428], [-2.087, 6.262, -4.428], [-6.262, 8.349, -2.952], [2.087, 4.174, -2.952], [-2.087, 4.174, -2.952], [-2.087, 8.349, -2.952], [0.0, 8.349, -1.476], [-4.174, 8.349, -1.476], [4.174, 4.174, -1.476], [0.0, 4.174, -1.476], [-4.174, 6.262, 0.0], [-4.174, 10.436, 0.0], [0.0, 2.087, 0.0], [0.0, 6.262, 0.0], [2.087, 6.262, 1.476], [-2.087, 6.262, 1.476], [-2.087, 10.436, 1.476], [2.087, 2.087, 1.476], [-2.087, 4.174, 2.952], [-2.087, 8.349, 2.952], [-6.262, 8.349, 2.952], [2.087, 4.174, 2.952], [4.174, 4.174, 4.428], [0.0, 4.174, 4.428], [0.0, 8.349, 4.428], [-4.174, 8.349, 4.428], [0.005, 2.086, 5.838], [-0.042, 6.276, 5.931], [-4.171, 6.262, 5.912], [-4.123, 10.421, 5.932], [-2.016, 10.428, 7.46], [2.061, 2.045, 7.312], [2.124, 6.297, 7.31], [-2.148, 6.267, 7.458], [2.095, 4.17, 8.686], [-2.014, 4.126, 8.89], [-6.317, 8.393, 8.896], [-2.08, 8.347, 9.012], [0.088, 7.526, 10.189], [-4.243, 9.171, 10.198], [-4.299, 12.082, 10.248], [0.14, 4.613, 10.246], [-0.786, 1.234, 12.462], [0.84, 2.91, 12.461], [-6.351, 6.73, 12.553], [-1.95, 5.758, 12.549], [-3.545, 4.122, 12.602], [-4.756, 8.367, 12.606], [-1.386, 3.453, 13.326], [-6.914, 9.035, 13.331], [-4.15, 6.244, 13.46], [-4.829, 11.111, 13.553], [0.706, 5.552, 13.551], [-2.061, 8.33, 13.618], [3.139, 5.171, 14.76], [1.087, 3.144, 14.76], [0.346, 7.937, 14.835], [-1.682, 5.9, 14.841], [-4.466, 8.728, 14.838], [-2.442, 10.76, 14.845], [0.729, 5.532, 16.151], [-4.851, 11.134, 16.155], [-2.059, 8.329, 16.178], [-1.358, 3.448, 16.246], [-6.939, 9.041, 16.242], [-4.148, 6.242, 16.285], [-6.572, 6.616, 17.585], [-0.998, 1.048, 17.551], [-3.778, 3.814, 17.574], [-4.517, 8.668, 17.579], [1.051, 3.096, 17.55], [-1.721, 5.87, 17.577], [-4.848, 11.116, 18.91], [0.726, 5.548, 18.909], [-2.056, 8.33, 18.92], [-6.932, 9.032, 18.938], [-1.354, 3.456, 18.953], [-4.15, 6.248, 18.963], [-4.479, 8.684, 20.318], [1.077, 3.125, 20.307], [-1.714, 5.886, 20.292], [-6.586, 6.579, 20.32], [-1.033, 1.022, 20.305], [-3.79, 3.811, 20.299], [-6.932, 9.031, 21.585], [-1.374, 3.467, 21.666], [-4.138, 6.228, 21.659], [-4.84, 11.115, 21.648], [0.718, 5.563, 21.641], [-2.049, 8.319, 21.652], [-6.594, 6.591, 23.044], [-1.013, 1.005, 23.038], [-3.822, 3.793, 23.036], [-4.495, 8.685, 23.04], [1.09, 3.12, 23.037], [-1.692, 5.926, 23.0]]}}], "notes_on_the_results": {"notes": ["in cells 1, 2, 3 and 4 the two interfaces together are rich in the semiconductor's anions, as the search could choose among a face's endings and add atoms; a real contact with fewer to draw on could have another barrier", "in 3 of its 4 cells the two crystals have mixed, so the interface isn't abrupt: the barrier there is that of the mixed layer found, and not of the contact's own crystal and face, and the interface energy includes the heat of that reaction, as far as this thin cell and short search let it go", "the search could add or remove atoms at the chemical potentials given, as if from a reservoir, and the interface energy includes what that gained; had the two crystals been their only source, with pure elements left over, the same cells would give 0.15 J/m², or less if those elements reacted in turn"]}, "run_times": ["structure search with the learned potential PET-MAD, 6 runs (128 to 189 atoms): 456 to 1,055 s each on 16 vCPUs (AMD EPYC, Intel Xeon).", "r²SCAN relaxation in our DFT code, 4 runs (128 to 189 atoms): 172 to 679 s each on 16 vCPUs (AMD EPYC, Intel Xeon).", "r²SCAN single point in our DFT code (128 atoms): 885 s on 16 vCPUs (AMD EPYC).", "r²SCAN single point in our DFT code, 2 runs (176 to 189 atoms): 184 to 356 s each on 60 vCPUs (AMD EPYC, Intel Xeon).", "r²SCAN single point in our DFT code (137 atoms): 104 s on 16 vCPUs (AMD EPYC)."]}